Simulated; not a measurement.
{"formula": "C6H7BrN2O3Pb", "space_group": "P2_1/c", "property": "band gap", "method": {"name": "HSE06, without phonons or spin–orbit coupling, but for the values that name the coupling", "program": "dft", "known_error": "In our tests on 150 semiconductors to which it gave 1 to 4 eV, HSE06 missed the measured gap by 0.3 eV on average, and was up to about 1 eV too narrow in ionic ones."}, "notes": ["The change that spin–orbit coupling makes to the gap is from HSE06 made self-consistent with it.", "In our tests on five halides of Tl or Pb, HSE06's gap with the coupling was 0.4 to 1.0 eV narrower than the measured one.", "Coordinates of k are in the reciprocal axes of the conventional cell."], "caution": "The crystal's structure or ground state is in some doubt; see the notes after the results.", "structure": {"cell": {"a": 7.499, "b": 6.69, "c": 18.807, "beta": 96.97}, "sites": [["Pb", "4e", 0.2022, 0.2328, 0.2174], ["C", "4e", 0.038, 0.0861, 0.8611], ["C", "4e", 0.132, 0.2306, 0.393], ["C", "4e", 0.1467, 0.1944, 0.4662], ["C", "4e", 0.2732, 0.5665, 0.877], ["C", "4e", 0.2844, 0.6065, 0.9505], ["C", "4e", 0.3624, 0.7054, 0.4829], ["O", "4e", 0.0187, 0.0704, 0.7929], ["O", "4e", 0.0185, 0.039, 0.0981], ["O", "4e", 0.2337, 0.5459, 0.1387], ["N", "4e", 0.1979, 0.1002, 0.3492], ["N", "4e", 0.2223, 0.0276, 0.4943], ["H", "4e", 0.0954, 0.1992, 1.0023], ["H", "4e", 0.237, -0.0262, 0.5867], ["H", "4e", 0.2574, 0.6191, 0.5047], ["H", "4e", 0.3263, 0.6711, 0.8406], ["H", "4e", 0.3149, 0.6554, 0.1542], ["H", "4e", 0.4208, 0.6147, 0.4436], ["H", "4e", 0.4647, 0.7384, 0.5279], ["Br", "4e", 0.491, 0.5616, 0.6885]], "relaxed_in": "r²SCAN+rVV10", "starting_structure": "a measured one from the Crystallography Open Database"}, "values": {"band_gap_eV": 3.06, "gap_type": "direct", "valence_top_at": "Γ", "conduction_bottom_at": "Γ", "least_direct_gap_eV": 3.06, "band_gap_with_spin_orbit_eV": 3.01, "least_direct_gap_with_spin_orbit_eV": 3.01}, "ground_state": {"method": "r²SCAN+rVV10", "program": "dft", "energy_above_hull_meV_per_atom": 172, "band_gap_eV": 2.2, "band_gap_with_spin_orbit_eV": 2.16, "magnetic_order": "none"}, "notes_on_the_results": {"notes": ["The conduction bands are as low at the zone-boundary point k = (0.5, 0, 0), to within 0.01 eV.", "The remaining notes are on the crystal's structure and ground state.", "The crystal's relaxation moved far from the starting structure."]}, "run_times": {"this_property": ["HSE06 single point with band energies, 2 runs (80 atoms, 9 k-points): 36 s (bands at 2 k-points) and 45 s (bands at 8 k-points) on 32 vCPUs (AMD EPYC).", "HSE06+SOC single point with band energies (80 atoms, 9 k-points, bands at 2 k-points): 3.5 min on 32 vCPUs (AMD EPYC).", "Together these used 2.6 vCPU-hours."]}}